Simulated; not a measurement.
{"formula": "HfNb", "space_group": "P4/nmm", "property": "relaxed structure and formation energy", "method": {"name": "r²SCAN", "program": "dft", "known_error": "On alloys and other crystals with few anions or none in our tests, it missed measured formation enthalpies by 0.05 eV per atom and volumes by 1.5% on average. Its competing phases and elements may have used any of our builds. Put on one zero, their energies agreed within 0.13 meV per atom in nine of ten, but about one magnetic run in fifty ended in another state."}, "notes": ["A learned potential took the relaxation's first steps, and DFT finished it. No distortion of lower symmetry was looked for, except any that an order of spins or orbitals brings, so the crystal may be unstable against one.", "The values with spin–orbit coupling rest on a further run, with no atom moved. All the others leave it out.", "The hull is built from a list of measured and predicted phases of these elements, in the same method. Most of those were relaxed by a learned potential and then loosely by DFT, which in a few left the potential's cell as it was.", "In our tests the cohesive energies of 22 transition metals missed by 0.4 eV per atom on average, and a compound carries its elements' errors in proportion.", "The states at the Fermi level are averaged over about 0.1 eV.", "The formation energy is relative to hcp Hf and bcc Nb."], "structure": {"origin_choice": 2, "cell": {"a": 3.368, "c": 7.097}, "sites": [["Hf", "2c", 0.25, 0.25, 0.1447], ["Nb", "2c", 0.25, 0.25, 0.6018]], "relaxed_in": "r²SCAN", "before_relaxation": {"source": "a calculated one from the Alexandria database", "space_group": "P4/nmm", "origin_choice": 2, "cell": {"a": 3.386, "c": 7.053}, "sites": [["Hf", "2c", 0.25, 0.25, 0.144], ["Nb", "2c", 0.25, 0.25, 0.603]]}}, "values": {"formation_energy_eV_per_atom": 0.053, "energy_above_hull_meV_per_atom": 53, "cohesive_energy_eV_per_atom": 6.34, "band_gap_eV": 0.0, "states_at_fermi_level_per_eV_per_atom": 1.4, "unenhanced_sommerfeld_coefficient_mJ_per_K2_per_mol_of_atoms": 3.3, "density_g_per_cm3": 11.19, "volume_Å3_per_atom": 20.13, "magnetic_order": "none", "formation_energy_with_spin_orbit_eV_per_atom": 0.05, "band_gap_with_spin_orbit_eV": 0.0, "states_at_fermi_level_with_spin_orbit_per_eV_per_atom": 1.38, "dimensions_of_bonding": 3, "is_polar": false, "nearest_neighbours_Å": {"Nb–Nb": 2.79, "Hf–Nb": 2.98}, "neighbours": {"Hf": "5 Nb (4 at 2.98 and 1 at 3.24 Å) and 8 Hf (4 at 3.15 and 4 at 3.37 Å)", "Nb": "8 Nb (4 at 2.79 and 4 at 3.37 Å) and 5 Hf (4 at 2.98 and 1 at 3.24 Å)"}, "lowest_mixture_of_other_formulas": [{"formula": "Hf", "share_of_atoms": 0.5}, {"formula": "Nb", "share_of_atoms": 0.5}], "energy_above_that_mixture_meV_per_atom": 53}, "measured": ["Measured on HfNb (phase not stated): band gap 0 eV (a metal, no gap)."], "notes_on_the_results": {"notes": ["Another structure of this formula, one from Alexandria in space group Imma, lies 3 meV per atom below the crystal, which counts as a tie, and has nearly the same volume.", "No lower state came from starting with parallel or opposed spins."]}, "run_times": {"relaxation_and_ground_state": ["The learned potential PET-MAD, first guess at the structure, which DFT may not use (4 atoms): 8 s on 4 vCPUs (Intel Xeon).", "r²SCAN single point, 16 runs: from 5 s (4 atoms, 384 k-points, light settings) to 19 s (8 atoms, 256 k-points, spin-polarised, light settings) on 4 vCPUs (AMD EPYC), summing to 2.6 min.", "r²SCAN single point (8 atoms, 256 k-points, spin-polarised, light settings): 9 s on 16 vCPUs (AMD EPYC).", "r²SCAN relaxation (4 atoms, 486 k-points, 6 steps): 14 s on 4 vCPUs (AMD EPYC).", "r²SCAN relaxation (4 atoms, 2,700 k-points, 5 steps): 13 s on 16 vCPUs (AMD EPYC).", "r²SCAN single point with band energies (4 atoms, 512 k-points, bands at 256 k-points): 10 s on 4 vCPUs (AMD EPYC).", "r²SCAN single point with density of states (4 atoms, 1,728 k-points): 19 s on 4 vCPUs (AMD EPYC).", "r²SCAN+SOC single point with density of states (4 atoms, 1,728 k-points): 20 s on 16 vCPUs (AMD EPYC).", "Together these used 25 vCPU-minutes."]}}